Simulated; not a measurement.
{"defect": "a vacancy of As", "place": "5.0 Å into the InAs from interface 1, the upper cation-terminated (001) face of InAs under HfO₂", "stack": "HfO₂ on In-terminated InAs(001)", "series": ["the As vacancy in a stack of HfO₂ on In-terminated InAs(001), by its depth at interface 1, the upper cation-terminated (001) face of InAs under HfO₂"], "model": "The clean cell has 227 atoms and is 12.2 × 12.2 Å in the plane. It repeats 16 Å of InAs and 12 Å of amorphous HfO₂, with no vacuum. The cell is a periodic stack of 16 Å of InAs(001), at its own r²SCAN lattice in the plane, and 12 Å of amorphous HfO₂, of about 9.9 g/cm³. The channel's two faces have 35 In–O and 2 In–H bonds. The film has just enough oxygen to close every shell. The learned potentials NEP89 and PET-MAD melted the film and cooled it over about 160 ps, with restraints that kept the faces' chosen bonds, the layers and a small dipole, and kept it from crystallising. It was chosen from several such quenches for a clean gap and a weak field in the channel, in r²SCAN. r²SCAN made and undid 24 defects in it, to let it settle, and relaxed its atoms and its period. A real interface has many local structures, and this is only one model.", "method": "Plane-wave PAW DFT in our DFT code, with waves that fade out about a cutoff of 510 eV and end at 561, the one k-point (¼, ¼, ¼) and 0.01 eV of Gaussian smearing. The meta-GGA r²SCAN and the screened hybrid HSE06 each relaxed all the atoms, at a fixed lattice. The learned potential PET-MAD, which knows no charge, relaxed 68 starts near this site and proposed 32 forms. Rough neutral single points, and then the relaxed states' orbitals, suggested which charges could be stable with the Fermi level between about -0.3 and 1.1 eV on HSE06's scale below. No charge past ±4 was tried, nor past ±2 in a cell that differs from the clean one only by an O atom or an added H. r²SCAN relaxed the likeliest forms, and some that were built by rule, with the charge +3, +2, +1, 0, −1, −2, −3 or −4. In each charge that it held, it also relaxed any new form among the lowest two that another learned potential found from those forms and 32 or more distortions. That search had two rounds, whose starts and forms are counted together, repeats included. The second had more and other distortions, and handed up to twice as many forms to r²SCAN. HSE06 relaxed the lowest of them and further starts, with the charge +3, +2, +1, 0, −1, −2, −3 or −4. Each charge's lowest state was then solved again, in every functional, with a free spin and a search for lower electronic states. A charge counts only if it stays at the defect. Its periodic images are removed by this study's own solution of Komsa and Pasquarello's model, with a Gaussian charge and a fitted dipole between layers of calculated permittivity, lined up at the far atoms. As a check, HSE06 relaxed each state again in a cell of twice the area, without that search. A layer's band edges are calculated apart, in the same functional on a k-mesh, and lined up by the potential at its inner atoms. They are the bulk material's, and lack a thin layer's confinement, though a monolayer's are those of the lone sheet. A crystal's have r²SCAN's shift from spin–orbit coupling, which nothing else has, and a glass's lie in the tails of its bands. No energy has vibrations or temperature.", "known_errors": "Against 10 measured levels of dangling bonds at Si and SiC under SiO₂, HSE06 was 0.58 eV off on average (28% of the gap). That failed our check, as it did no better between like cases than predicting no change. On Si its +1/0 levels were on average 0.31 eV too low (28%), and its 0/−1 levels 0.13 eV too high (12%). On SiC those of a C adatom over a second-layer C, which may not be the measured centre, were 2.01 eV too high (62%). Against 46 measured levels of main-group defects in bulk crystals, placed in the middle of such stacks' channels, HSE06 gave a value for 43, and was 0.13 eV off on average (7% of the gap). That missed our marks, but beat predicting no change between like cases. Against 24 measured levels of transition metals placed likewise, HSE06 was 0.18 eV off on average (13% of the gap). That passed our check. Against 9 measured levels in insulators, which are less surely assigned, HSE06 gave a value for 7, and was 0.54 eV off on average (8% of the insulator's calculated gap), mostly too low. That missed our marks, but beat predicting no change between like cases. Against 36 measured valence offsets at insulators, HSE06 was 0.73 eV off on average (36% of their size), mostly too low. That missed our marks, but beat predicting no change between like cases. HSE06's isotropic hyperfine couplings were a median of 22% from 9 measured ones. That missed our marks, but beat predicting no change between like cases. A 4×4 k-mesh moved r²SCAN's formation energies of seven defects by up to 0.03 eV (about 1%) in a stack on Si that is 12 Å wide, and a Si vacancy's by 0.18 eV (about 5%) in one of 11 Å. The search for forms had one round unless the method says two, and it can miss a lower one, above all in a glass. After one round, a harder search put some charge over 0.1 eV lower in r²SCAN in 18 of 70 random defects, by 0.55 eV on average (19% of those formation energies) and up to 1.3. After two, a third round did so in 8 of 50 others, by 0.47 eV on average (23% of those formation energies) and up to 1.0. A state with fewer than two unpaired electrons had our DFT code's light search for lower electronic states, and its standard one lowered none of 180 such states. In 139 defects, VASP's r²SCAN levels on the same structures differed by 0.02 eV on average (0.8% of the first layer's HSE06 gap).", "notes": ["In HSE06's charge −3 a neighbouring In has moved into the vacant site and left its own, which makes another defect. So a level between such a charge and another joins two different defects.", "A cell of twice the area moves HSE06's energy of charge −3 by +0.20 eV, so the values aren't converged to better than that.", "At a level outside the gap of InAs, one of the two charges would in time give its carrier to those bands. It stays at the defect here, since this thin cell's gap is wider or its own atoms hold it."], "conventions": "Edges, levels and orbitals count from each functional's own valence edge of InAs, where that layer comes nearest to the defect. A formation energy has the Fermi level there, and exchanges atoms with grey As. A solid element has its r²SCAN structure, with rVV10 for As, a dense k-mesh, and no spin unless it's Cr, Mn, Fe, Co or Ni. Atoms keep their numbers in the clean stack. The near atoms' places count from the defect's centre, with z across the layers. Each is at its periodic image nearest that, so a bond may cross the cell's edge. An IAO charge is an atom's charge in our DFT code's intrinsic atomic orbitals. A distortion includes any shift of whole layers against each other, which so small a cell can exaggerate.", "the_site_in_the_clean_stack_in_HSE06": {"atoms": [{"atom": "As59", "bonds_angstrom": ["In 2.631", "In 2.659", "In 2.660", "In 2.666"], "bond_angles_degrees": [102.3, 107.9, 110.4, 110.9, 111.7, 113.7], "iao_charge": -0.26}], "distances_between_its_neighbours_angstrom": [4.12, 4.3, 4.35, 4.36, 4.4, 4.46]}, "band_edges_eV": {"HSE06": {"InAs": {"valence": 0.0, "conduction": 0.25}, "amorphous HfO₂": {"valence": -2.52, "conduction": 3.03}}, "HISS": {"InAs": {"valence": 0.0, "conduction": 0.55}, "amorphous HfO₂": {"valence": -3.02, "conduction": 3.34}}, "TASK": {"InAs": {"valence": 0.0, "conduction": 0.57}, "amorphous HfO₂": {"valence": -2.08, "conduction": 3.23}}, "r²SCAN": {"InAs": {"valence": 0.0, "conduction": -0.02}, "amorphous HfO₂": {"valence": -1.99, "conduction": 2.45}}}, "lowest held charges as the Fermi level rises through the gap of InAs": {"HSE06": ["+3", "+1"], "HISS": ["+3", "+1"], "TASK": ["+1", "−1"], "r²SCAN": ["+1"]}, "charge_transition_levels": [{"charges": "+3/+2", "eV": {"HSE06": 0.34, "HISS": 0.42, "TASK": 0.13, "r²SCAN": 0.13}, "against InAs": {"over the conduction edge": ["HSE06", "r²SCAN"], "in the gap": ["HISS", "TASK"]}, "in_HSE06": {"both_charges_can_be_the_lowest": false, "mass_weighted_distortion_angstrom_root_u": 10.2, "note": "The two charges differ in their bonds, so the distortion and any relaxation energy include that rebonding, which may have a barrier.", "from the edges of InAs, eV": {"over_valence": 0.34, "under_conduction": -0.1}, "from the edges of amorphous HfO₂, eV": {"over_valence": 2.86, "under_conduction": 2.69}, "at the fixed atoms of charge +2": {"vertical_level_eV": -0.48, "relaxation_energy_eV": 0.82}, "eV in a cell of twice the area": 0.32}}, {"charges": "+3/+1", "eV": {"HSE06": 0.03, "HISS": 0.15, "TASK": -0.17, "r²SCAN": -0.15}, "against InAs": {"in the gap": ["HSE06", "HISS"], "under the valence edge": ["TASK", "r²SCAN"]}, "in_HSE06": {"both_charges_can_be_the_lowest": true, "mass_weighted_distortion_angstrom_root_u": 19.4, "note": "The two charges differ in their bonds, so the distortion and any relaxation energy include that rebonding, which may have a barrier.", "from the edges of InAs, eV": {"over_valence": 0.03, "under_conduction": 0.21}, "from the edges of amorphous HfO₂, eV": {"over_valence": 2.55, "under_conduction": 3.0}, "eV in a cell of twice the area": 0.03}}, {"charges": "+2/+1", "eV": {"HSE06": -0.28, "HISS": -0.11, "TASK": -0.48, "r²SCAN": -0.43}, "against InAs": {"under the valence edge": ["HSE06", "HISS", "TASK", "r²SCAN"]}, "in_HSE06": {"both_charges_can_be_the_lowest": false, "mass_weighted_distortion_angstrom_root_u": 11.0, "note": "The two charges differ in their bonds, so the distortion and any relaxation energy include that rebonding, which may have a barrier.", "from the edges of InAs, eV": {"over_valence": -0.28, "under_conduction": 0.52}, "from the edges of amorphous HfO₂, eV": {"over_valence": 2.24, "under_conduction": 3.31}, "at the fixed atoms of charge +2": {"vertical_level_eV": 0.53, "relaxation_energy_eV": 0.81}, "eV in a cell of twice the area": -0.25}}, {"charges": "+1/0", "eV": {"HSE06": 0.81, "HISS": 1.01, "TASK": 0.59, "r²SCAN": 0.54}, "against InAs": {"over the conduction edge": ["HSE06", "HISS", "TASK", "r²SCAN"]}, "in_HSE06": {"both_charges_can_be_the_lowest": false, "mass_weighted_distortion_angstrom_root_u": 9.1, "from the edges of InAs, eV": {"over_valence": 0.81, "under_conduction": -0.57}, "from the edges of amorphous HfO₂, eV": {"over_valence": 3.33, "under_conduction": 2.22}, "at the fixed atoms of charge 0": {"vertical_level_eV": 0.31, "relaxation_energy_eV": 0.5}, "eV in a cell of twice the area": 0.8}}, {"charges": "+1/−1", "eV": {"HSE06": 0.66, "HISS": 0.9, "TASK": 0.47, "r²SCAN": 0.41}, "against InAs": {"over the conduction edge": ["HSE06", "HISS", "r²SCAN"], "in the gap": ["TASK"]}, "in_HSE06": {"both_charges_can_be_the_lowest": true, "mass_weighted_distortion_angstrom_root_u": 18.4, "note": "The two charges differ in their bonds, so the distortion and any relaxation energy include that rebonding, which may have a barrier.", "from the edges of InAs, eV": {"over_valence": 0.66, "under_conduction": -0.42}, "from the edges of amorphous HfO₂, eV": {"over_valence": 3.18, "under_conduction": 2.37}, "eV in a cell of twice the area": 0.62}}, {"charges": "0/−1", "eV": {"HSE06": 0.52, "HISS": 0.78, "TASK": 0.35, "r²SCAN": 0.28}, "against InAs": {"over the conduction edge": ["HSE06", "HISS", "r²SCAN"], "in the gap": ["TASK"]}, "in_HSE06": {"both_charges_can_be_the_lowest": false, "mass_weighted_distortion_angstrom_root_u": 14.0, "note": "The two charges differ in their bonds, so the distortion and any relaxation energy include that rebonding, which may have a barrier.", "from the edges of InAs, eV": {"over_valence": 0.52, "under_conduction": -0.27}, "from the edges of amorphous HfO₂, eV": {"over_valence": 3.04, "under_conduction": 2.52}, "at the fixed atoms of charge 0": {"vertical_level_eV": 1.11, "relaxation_energy_eV": 0.6}, "at the fixed atoms of charge −1": {"vertical_level_eV": 0.02, "relaxation_energy_eV": 0.5}, "eV in a cell of twice the area": 0.43}}, {"charges": "−1/−2", "eV": {"HSE06": 1.1, "HISS": 1.34, "TASK": 1.2, "r²SCAN": 0.85}, "against InAs": {"over the conduction edge": ["HSE06", "HISS", "TASK", "r²SCAN"]}, "in_HSE06": {"both_charges_can_be_the_lowest": false, "note": "The two charges differ in their bonds, so the distortion and any relaxation energy include that rebonding, which may have a barrier.", "from the edges of InAs, eV": {"over_valence": 1.1, "under_conduction": -0.86}, "from the edges of amorphous HfO₂, eV": {"over_valence": 3.62, "under_conduction": 1.93}, "at the fixed atoms of charge −1": {"vertical_level_eV": 1.26, "relaxation_energy_eV": 0.16}, "at the fixed atoms of charge −2": {"vertical_level_eV": 0.94, "relaxation_energy_eV": 0.17}, "eV in a cell of twice the area": 1.22}}, {"charges": "−1/−3", "eV": {"HSE06": 1.09, "HISS": 1.23, "TASK": 1.11, "r²SCAN": 0.86}, "against InAs": {"over the conduction edge": ["HSE06", "HISS", "TASK", "r²SCAN"]}, "in_HSE06": {"both_charges_can_be_the_lowest": true, "mass_weighted_distortion_angstrom_root_u": 23.5, "note": "The two charges differ in their bonds, so the distortion and any relaxation energy include that rebonding, which may have a barrier.", "from the edges of InAs, eV": {"over_valence": 1.09, "under_conduction": -0.84}, "from the edges of amorphous HfO₂, eV": {"over_valence": 3.61, "under_conduction": 1.94}, "eV in a cell of twice the area": 1.2}}, {"charges": "−2/−3", "eV": {"HSE06": 1.07, "HISS": 1.12, "TASK": 1.01, "r²SCAN": 0.87}, "against InAs": {"over the conduction edge": ["HSE06", "HISS", "TASK", "r²SCAN"]}, "in_HSE06": {"both_charges_can_be_the_lowest": false, "mass_weighted_distortion_angstrom_root_u": 20.9, "note": "The two charges differ in their bonds, so the distortion and any relaxation energy include that rebonding, which may have a barrier.", "from the edges of InAs, eV": {"over_valence": 1.07, "under_conduction": -0.83}, "from the edges of amorphous HfO₂, eV": {"over_valence": 3.59, "under_conduction": 1.96}, "at the fixed atoms of charge −2": {"vertical_level_eV": 1.38, "relaxation_energy_eV": 0.31}, "at the fixed atoms of charge −3": {"vertical_level_eV": 0.55, "relaxation_energy_eV": 0.53}, "eV in a cell of twice the area": 1.18}}], "U = E(q+1) + E(q−1) − 2E(q), in eV, by q": {"+2": {"HSE06": -0.62, "HISS": -0.53, "TASK": -0.61, "r²SCAN": -0.56}, "+1": {"HSE06": 1.09, "HISS": 1.12, "TASK": 1.07, "r²SCAN": 0.97}, "0": {"HSE06": -0.3, "HISS": -0.22, "TASK": -0.25, "r²SCAN": -0.26}, "−1": {"HSE06": 0.59, "HISS": 0.55, "TASK": 0.85, "r²SCAN": 0.57}, "−2": {"HSE06": -0.03, "HISS": -0.21, "TASK": -0.19, "r²SCAN": 0.02}, "−3": {"r²SCAN": 0.64}}, "charge_states": [{"charge": "+3", "formation_energy_eV": {"HSE06": 1.95, "HISS": 1.93, "r²SCAN": 2.55}, "in_HSE06": {"net_spin_moment_mu_B": 0, "atoms": [{"atom": "In68", "bonds_angstrom": {"As76": 2.617, "As73": 2.626, "As58": 2.66}, "bond_angles_degrees": [110.6, 116.9, 129.1], "iao_charge": 0.44, "iao_charge_in_the_clean_stack": 0.28}, {"atom": "In52", "bonds_angstrom": {"As44": 2.572, "As43": 2.58, "As60": 2.587}, "bond_angles_degrees": [117.8, 118.7, 119.6], "iao_charge": 0.4, "iao_charge_in_the_clean_stack": 0.26}, {"atom": "In67", "bonds_angstrom": {"O91": 2.468, "As75": 2.624, "As80": 2.669, "As64": 2.822}, "bond_angles_degrees": [75.6, 86.0, 105.0, 113.6, 124.9, 141.2], "iao_charge": 0.49, "iao_charge_in_the_clean_stack": 0.29}, {"atom": "In51", "bonds_angstrom": {"As48": 2.563, "As41": 2.575, "As62": 2.588}, "bond_angles_degrees": [117.5, 118.7, 119.1], "iao_charge": 0.4, "iao_charge_in_the_clean_stack": 0.26}], "distances_across_the_defect_angstrom": {"In68–In67": 5.13, "In52–In51": 5.26, "In68–In51": 5.4, "In68–In52": 5.41, "In52–In67": 5.78, "In67–In51": 5.93}, "new_bonds_angstrom": {"In67–O91": 2.47, "In88–O95": 2.24}, "largest_move_of_a_host_atom_angstrom": {"within 5 Å": 1.02, "beyond": 0.45}, "localised_orbitals": [{"eV": 0.98, "spin": "both", "filling": 0.0, "share_on_the_near_atoms": 0.65, "largest_shares": {"In68": 0.21, "In52": 0.1, "In51": 0.1, "In67": 0.05}}, {"eV": 1.59, "spin": "both", "filling": 0.0, "share_on_the_near_atoms": 0.53, "largest_shares": {"In51": 0.18, "In52": 0.07, "In68": 0.04, "As62": 0.03}}, {"eV": 1.73, "spin": "both", "filling": 0.0, "share_on_the_near_atoms": 0.45, "largest_shares": {"In68": 0.11, "In52": 0.09, "In51": 0.05, "In87": 0.02}}], "included_correction_for_periodic_images_eV": 0.43, "near_atoms_angstrom": {"In68": [1.74, -1.8, 2.03], "In52": [1.86, 1.8, -2.01], "In51": [-1.89, -1.88, -1.97], "In67": [-1.71, 1.96, 2.54], "As64": [-2.83, 2.8, 0.09], "As58": [2.93, -2.98, -0.04], "As60": [3.08, 2.99, -0.07], "As76": [3.01, 0.18, 3.16], "As80": [-3.03, -0.27, 3.17], "As43": [-0.06, 3.01, -3.24], "As62": [-3.17, -3.08, -0.07], "As44": [3.09, -0.11, -3.21], "As48": [-3.11, 0.01, -3.2], "As41": [0.0, -3.15, -3.18], "As73": [-0.13, -3.36, 3.02], "As75": [0.31, 3.44, 3.33], "In66": [1.51, 4.58, 1.31], "O91": [-2.39, 2.79, 4.76]}}, "change of HSE06's formation energy in a cell of twice the area, eV": 0.07}, {"charge": "+2", "formation_energy_eV": {"HSE06": 2.29, "HISS": 2.35, "r²SCAN": 2.68}, "in_HSE06": {"net_spin_moment_mu_B": 1, "atoms": [{"atom": "In68", "bonds_angstrom": {"As76": 2.693, "As73": 2.711, "As58": 2.739}, "bond_angles_degrees": [102.0, 108.6, 115.4], "iao_charge": 0.18, "iao_charge_in_the_clean_stack": 0.28}, {"atom": "In52", "bonds_angstrom": {"As44": 2.576, "As60": 2.584, "As43": 2.591}, "bond_angles_degrees": [117.0, 118.3, 119.0], "iao_charge": 0.38, "iao_charge_in_the_clean_stack": 0.26}, {"atom": "In67", "bonds_angstrom": {"As75": 2.651, "As80": 2.676, "As64": 2.724}, "bond_angles_degrees": [109.3, 115.3, 130.5], "iao_charge": 0.4, "iao_charge_in_the_clean_stack": 0.29}, {"atom": "In51", "bonds_angstrom": {"As48": 2.573, "As41": 2.582, "As62": 2.585}, "bond_angles_degrees": [117.0, 117.4, 119.0], "iao_charge": 0.38, "iao_charge_in_the_clean_stack": 0.26}], "distances_across_the_defect_angstrom": {"In68–In67": 4.29, "In68–In52": 4.77, "In68–In51": 4.78, "In52–In51": 5.19, "In52–In67": 5.3, "In67–In51": 5.43}, "new_bonds_angstrom": {"In88–O95": 2.31}, "largest_move_of_a_host_atom_angstrom": {"within 5 Å": 0.59, "beyond": 0.32}, "hirshfeld_spins": {"In68": 0.4, "In67": 0.08, "As76": 0.08, "As73": 0.07}, "hyperfine_couplings_MHz": [{"atom": "In68", "isotope": "In-115", "isotropic": 2205.8, "principal_values": [2100.7, 2105.6, 2411.2]}, {"atom": "In87", "isotope": "In-115", "isotropic": 270.3, "principal_values": [261.3, 263.7, 285.9]}, {"atom": "As76", "isotope": "As-75", "isotropic": 116.3, "principal_values": [87.5, 93.8, 167.7]}, {"atom": "As58", "isotope": "As-75", "isotropic": 96.5, "principal_values": [82.4, 88.1, 119.2]}], "localised_orbitals": [{"eV": -0.37, "spin": "up", "filling": 1.0, "share_on_the_near_atoms": 0.71, "largest_shares": {"In68": 0.33, "As76": 0.08, "In67": 0.07, "As73": 0.07}}, {"eV": 0.49, "spin": "down", "filling": 0.0, "share_on_the_near_atoms": 0.68, "largest_shares": {"In68": 0.27, "In67": 0.09, "As76": 0.06, "As73": 0.05}}, {"eV": 1.29, "spin": "up", "filling": 0.0, "share_on_the_near_atoms": 0.48, "largest_shares": {"In51": 0.11, "In52": 0.11, "In67": 0.04, "As75": 0.03}}, {"eV": 1.33, "spin": "down", "filling": 0.0, "share_on_the_near_atoms": 0.45, "largest_shares": {"In51": 0.1, "In52": 0.08, "In67": 0.05, "As75": 0.03}}], "included_correction_for_periodic_images_eV": 0.21, "near_atoms_angstrom": {"In68": [1.34, -1.39, 1.61], "In67": [-1.55, 1.75, 2.12], "In52": [1.84, 1.75, -1.94], "In51": [-1.86, -1.88, -1.91], "As64": [-2.85, 2.8, -0.02], "As58": [2.9, -2.95, -0.02], "As76": [2.94, 0.15, 3.13], "As60": [3.09, 2.99, -0.05], "As80": [-3.01, -0.25, 3.15], "As73": [-0.1, -3.26, 2.96], "As43": [-0.03, 2.99, -3.23], "As62": [-3.18, -3.09, -0.05], "As48": [-3.1, -0.02, -3.19], "As44": [3.09, -0.12, -3.21], "As41": [-0.01, -3.15, -3.17], "As75": [0.24, 3.34, 3.27], "In66": [1.48, 4.56, 1.32]}}, "change of HSE06's formation energy in a cell of twice the area, eV": 0.04, "higher_forms_without_the_electronic_search": {"HSE06": [{"eV_higher": 0.48, "net_spin_moment_mu_B": 1, "new_bonds_angstrom": {"In88–O95": 2.29}}]}}, {"charge": "+1", "formation_energy_eV": {"HSE06": 2.02, "HISS": 2.24, "r²SCAN": 2.25}, "in_HSE06": {"net_spin_moment_mu_B": 0, "atoms": [{"atom": "In68", "bonds_angstrom": {"As76": 2.706, "As73": 2.74, "As58": 2.877, "In67": 3.132}, "bond_angles_degrees": [94.0, 95.8, 100.4, 103.6, 111.5, 149.7], "iao_charge": 0.15, "iao_charge_in_the_clean_stack": 0.28}, {"atom": "In52", "bonds_angstrom": {"As44": 2.581, "As60": 2.581, "As43": 2.594}, "bond_angles_degrees": [116.5, 118.2, 119.5], "iao_charge": 0.38, "iao_charge_in_the_clean_stack": 0.26}, {"atom": "In67", "bonds_angstrom": {"As80": 2.747, "As75": 2.753, "As64": 2.881, "In68": 3.132}, "bond_angles_degrees": [97.1, 99.1, 101.5, 104.7, 114.4, 139.9], "iao_charge": 0.18, "iao_charge_in_the_clean_stack": 0.29}, {"atom": "In51", "bonds_angstrom": {"As48": 2.574, "As62": 2.581, "As41": 2.586}, "bond_angles_degrees": [117.3, 117.6, 118.7], "iao_charge": 0.38, "iao_charge_in_the_clean_stack": 0.26}], "distances_across_the_defect_angstrom": {"In68–In67": 3.13, "In68–In52": 4.62, "In68–In51": 4.67, "In52–In67": 4.71, "In67–In51": 4.84, "In52–In51": 5.22}, "new_bonds_angstrom": {"In67–In68": 3.13}, "largest_move_of_a_host_atom_angstrom": {"within 5 Å": 0.6, "beyond": 0.14}, "localised_orbitals": [{"eV": -0.81, "spin": "both", "filling": 1.0, "share_on_the_near_atoms": 0.53, "largest_shares": {"In68": 0.14, "In67": 0.12, "As76": 0.06, "As61": 0.05}}, {"eV": 1.3, "spin": "both", "filling": 0.0, "share_on_the_near_atoms": 0.57, "largest_shares": {"In52": 0.11, "In51": 0.09, "In68": 0.08, "In67": 0.08}}, {"eV": 1.44, "spin": "both", "filling": 0.0, "share_on_the_near_atoms": 0.58, "largest_shares": {"In67": 0.13, "In68": 0.12, "In52": 0.06, "As64": 0.05}}, {"eV": 1.66, "spin": "both", "filling": 0.0, "share_on_the_near_atoms": 0.4, "largest_shares": {"In51": 0.09, "In52": 0.07, "In68": 0.03, "In54": 0.03}}], "included_correction_for_periodic_images_eV": 0.05, "near_atoms_angstrom": {"In68": [1.09, -1.11, 1.6], "In67": [-1.04, 1.19, 1.75], "In52": [1.85, 1.77, -1.93], "In51": [-1.89, -1.87, -1.91], "As64": [-2.75, 2.71, 0.0], "As58": [2.79, -2.83, 0.04], "As76": [2.94, 0.14, 3.14], "As80": [-2.95, -0.21, 3.13], "As60": [3.11, 3.01, -0.04], "As73": [-0.1, -3.18, 2.95], "As43": [-0.03, 3.0, -3.23], "As44": [3.08, -0.11, -3.2], "As62": [-3.19, -3.09, -0.05], "As41": [-0.02, -3.15, -3.16], "As48": [-3.11, -0.01, -3.2], "As75": [0.18, 3.18, 3.2], "In66": [1.45, 4.52, 1.36]}}, "change of HSE06's formation energy in a cell of twice the area, eV": 0.06, "higher_forms_without_the_electronic_search": {"r²SCAN": [{"eV_higher": 0.19, "net_spin_moment_mu_B": 0, "new_bonds_angstrom": {"In51–In68": 3.23}}, {"eV_higher": 0.37, "net_spin_moment_mu_B": 0, "new_bonds_angstrom": {"In51–In52": 3.18}}]}}, {"charge": "0", "formation_energy_eV": {"HSE06": 2.83, "HISS": 3.25, "r²SCAN": 2.79}, "in_HSE06": {"net_spin_moment_mu_B": 1, "atoms": [{"atom": "In68", "bonds_angstrom": {"As73": 2.745, "As76": 2.75, "As58": 2.891, "In67": 3.114}, "bond_angles_degrees": [94.0, 94.6, 98.4, 103.9, 109.2, 153.0], "iao_charge": 0.15, "iao_charge_in_the_clean_stack": 0.28}, {"atom": "In52", "bonds_angstrom": {"As44": 2.582, "As60": 2.592, "As43": 2.593}, "bond_angles_degrees": [117.0, 117.7, 118.8], "iao_charge": 0.38, "iao_charge_in_the_clean_stack": 0.26}, {"atom": "In67", "bonds_angstrom": {"As80": 2.744, "As75": 2.761, "As64": 2.881, "In68": 3.114}, "bond_angles_degrees": [97.3, 99.1, 101.8, 106.0, 115.4, 137.4], "iao_charge": 0.19, "iao_charge_in_the_clean_stack": 0.29}, {"atom": "In51", "bonds_angstrom": {"As41": 2.68, "As62": 2.681, "As48": 2.682}, "bond_angles_degrees": [102.9, 104.0, 106.3], "iao_charge": 0.13, "iao_charge_in_the_clean_stack": 0.26}], "distances_across_the_defect_angstrom": {"In68–In67": 3.11, "In68–In51": 3.87, "In67–In51": 4.21, "In68–In52": 4.56, "In52–In51": 4.59, "In52–In67": 4.72}, "new_bonds_angstrom": {"In67–In68": 3.11}, "largest_move_of_a_host_atom_angstrom": {"within 5 Å": 0.59, "beyond": 0.14}, "hirshfeld_spins": {"In51": 0.36, "As41": 0.07, "As62": 0.06, "In67": 0.06}, "hyperfine_couplings_MHz": [{"atom": "In51", "isotope": "In-115", "isotropic": 3350.9, "principal_values": [3253.4, 3256.3, 3543.1]}, {"atom": "In67", "isotope": "In-115", "isotropic": 657.7, "principal_values": [640.0, 645.9, 687.1]}, {"atom": "As41", "isotope": "As-75", "isotropic": 132.2, "principal_values": [108.8, 112.3, 175.5]}, {"atom": "As62", "isotope": "As-75", "isotropic": 110.4, "principal_values": [91.4, 93.4, 146.5]}], "localised_orbitals": [{"eV": -0.68, "spin": "down", "filling": 1.0, "share_on_the_near_atoms": 0.48, "largest_shares": {"In68": 0.1, "In67": 0.08, "As61": 0.07, "As76": 0.04}}, {"eV": 0.36, "spin": "up", "filling": 1.0, "share_on_the_near_atoms": 0.7, "largest_shares": {"In51": 0.29, "As41": 0.07, "In67": 0.06, "As48": 0.06}}, {"eV": 1.08, "spin": "down", "filling": 0.0, "share_on_the_near_atoms": 0.6, "largest_shares": {"In51": 0.25, "In67": 0.06, "As41": 0.06, "As62": 0.05}}, {"eV": 1.51, "spin": "up", "filling": 0.0, "share_on_the_near_atoms": 0.64, "largest_shares": {"In68": 0.16, "In67": 0.14, "As64": 0.05, "As75": 0.05}}, {"eV": 1.56, "spin": "down", "filling": 0.0, "share_on_the_near_atoms": 0.61, "largest_shares": {"In67": 0.14, "In68": 0.13, "As64": 0.05, "As75": 0.05}}], "included_correction_for_periodic_images_eV": 0.0, "near_atoms_angstrom": {"In68": [1.01, -1.11, 1.52], "In67": [-1.06, 1.2, 1.76], "In51": [-1.42, -1.47, -1.47], "In52": [1.82, 1.74, -1.94], "As64": [-2.76, 2.71, 0.0], "As58": [2.78, -2.84, 0.03], "As76": [2.9, 0.12, 3.11], "As60": [3.09, 2.99, -0.06], "As73": [-0.13, -3.18, 2.93], "As80": [-2.99, -0.2, 3.12], "As48": [-3.02, -0.09, -3.11], "As62": [-3.13, -3.02, -0.11], "As41": [-0.07, -3.11, -3.11], "As43": [-0.04, 3.0, -3.24], "As44": [3.08, -0.12, -3.21], "As75": [0.19, 3.2, 3.2], "In66": [1.44, 4.53, 1.34]}}, "change of HSE06's formation energy in a cell of twice the area, eV": 0.05, "higher_forms_without_the_electronic_search": {"HSE06": [{"eV_higher": 0.03, "net_spin_moment_mu_B": 1, "new_bonds_angstrom": {"In67–In68": 3.1}}, {"eV_higher": 0.23, "net_spin_moment_mu_B": 1}], "r²SCAN": [{"eV_higher": 0.03, "net_spin_moment_mu_B": 1, "new_bonds_angstrom": {"In67–In68": 3.11}}, {"eV_higher": 0.2, "net_spin_moment_mu_B": 1}]}}, {"charge": "−1", "formation_energy_eV": {"HSE06": 3.35, "HISS": 4.03, "r²SCAN": 3.07}, "in_HSE06": {"net_spin_moment_mu_B": 0, "atoms": [{"atom": "In68", "bonds_angstrom": {"As76": 2.7, "As73": 2.732, "As58": 2.935, "In67": 3.069}, "bond_angles_degrees": [93.3, 96.9, 99.4, 104.1, 114.1, 148.7], "iao_charge": 0.17, "iao_charge_in_the_clean_stack": 0.28}, {"atom": "In52", "bonds_angstrom": {"As44": 2.671, "As43": 2.685, "As60": 2.858, "In51": 3.113}, "bond_angles_degrees": [95.7, 97.4, 101.3, 102.6, 107.1, 148.6], "iao_charge": 0.16, "iao_charge_in_the_clean_stack": 0.26}, {"atom": "In67", "bonds_angstrom": {"As80": 2.741, "As75": 2.757, "As64": 2.951, "In68": 3.069}, "bond_angles_degrees": [97.0, 99.1, 100.0, 105.7, 116.6, 139.2], "iao_charge": 0.18, "iao_charge_in_the_clean_stack": 0.29}, {"atom": "In51", "bonds_angstrom": {"As48": 2.67, "As41": 2.679, "As62": 2.885, "In52": 3.113}, "bond_angles_degrees": [93.8, 95.2, 102.9, 103.4, 106.9, 149.9], "iao_charge": 0.15, "iao_charge_in_the_clean_stack": 0.26}], "distances_across_the_defect_angstrom": {"In68–In67": 3.07, "In52–In51": 3.11, "In68–In52": 4.0, "In68–In51": 4.02, "In52–In67": 4.11, "In67–In51": 4.19}, "new_bonds_angstrom": {"In51–In52": 3.11, "In67–In68": 3.07}, "largest_move_of_a_host_atom_angstrom": {"within 5 Å": 0.61, "beyond": 0.13}, "localised_orbitals": [{"eV": 0.08, "spin": "both", "filling": 1.0, "share_on_the_near_atoms": 0.66, "largest_shares": {"In51": 0.09, "In52": 0.08, "In67": 0.07, "In68": 0.07}}, {"eV": 1.21, "spin": "both", "filling": 0.0, "share_on_the_near_atoms": 0.45, "largest_shares": {"In51": 0.11, "In52": 0.11, "In53": 0.04, "In54": 0.04}}, {"eV": 1.69, "spin": "both", "filling": 0.0, "share_on_the_near_atoms": 0.62, "largest_shares": {"In68": 0.15, "In67": 0.15, "As75": 0.06, "As58": 0.05}}], "included_correction_for_periodic_images_eV": 0.03, "near_atoms_angstrom": {"In52": [1.11, 1.05, -1.69], "In68": [1.08, -1.09, 1.69], "In51": [-1.12, -1.13, -1.68], "In67": [-1.0, 1.15, 1.83], "As64": [-2.74, 2.71, 0.02], "As58": [2.79, -2.83, 0.06], "As60": [2.86, 2.75, -0.21], "As62": [-2.93, -2.84, -0.22], "As76": [2.98, 0.14, 3.16], "As80": [-3.0, -0.19, 3.14], "As73": [-0.12, -3.19, 2.96], "As43": [-0.02, 2.95, -3.21], "As44": [3.03, -0.09, -3.17], "As48": [-3.05, -0.05, -3.17], "As41": [-0.03, -3.1, -3.13], "As75": [0.21, 3.21, 3.21], "In66": [1.48, 4.43, 1.27]}}, "change of HSE06's formation energy in a cell of twice the area, eV": -0.03, "higher_forms_without_the_electronic_search": {"r²SCAN": [{"eV_higher": 0.22, "net_spin_moment_mu_B": 0, "new_bonds_angstrom": {"In51–In68": 3.17, "In67–In68": 2.99}}, {"eV_higher": 0.36, "net_spin_moment_mu_B": 0, "new_bonds_angstrom": {"In51–In68": 3.13, "In52–In67": 3.24}, "broken_bonds_angstrom": {"In67–As80": 3.05}}]}}, {"charge": "−2", "formation_energy_eV": {"HSE06": 4.45, "HISS": 5.37, "r²SCAN": 3.92}, "in_HSE06": {"net_spin_moment_mu_B": 1, "atoms": [{"atom": "In68", "bonds_angstrom": {"As76": 2.734, "As73": 2.751, "As58": 2.945, "In67": 3.04}, "bond_angles_degrees": [93.3, 96.1, 98.2, 104.8, 111.8, 150.7], "iao_charge": 0.16, "iao_charge_in_the_clean_stack": 0.28}, {"atom": "In52", "bonds_angstrom": {"As44": 2.717, "As43": 2.728, "As60": 2.814, "In51": 3.155}, "bond_angles_degrees": [95.4, 97.2, 101.8, 101.8, 102.0, 150.8], "iao_charge": 0.08, "iao_charge_in_the_clean_stack": 0.26}, {"atom": "In67", "bonds_angstrom": {"As80": 2.763, "As75": 2.771, "As64": 2.935, "In68": 3.04}, "bond_angles_degrees": [97.1, 98.7, 100.4, 106.6, 115.7, 138.6], "iao_charge": 0.18, "iao_charge_in_the_clean_stack": 0.29}, {"atom": "In51", "bonds_angstrom": {"As41": 2.728, "As48": 2.729, "As62": 2.842, "In52": 3.155}, "bond_angles_degrees": [92.5, 95.4, 100.5, 101.8, 102.7, 154.3], "iao_charge": 0.07, "iao_charge_in_the_clean_stack": 0.26}, {"atom": "In1", "bonds_angstrom": {"O105": 2.142, "O103": 2.197, "As14": 2.584, "As9": 2.701}, "bond_angles_degrees": [72.5, 91.8, 109.5, 110.9, 122.9, 138.8], "iao_charge": 0.72, "iao_charge_in_the_clean_stack": 0.76}, {"atom": "O193", "bonds_angstrom": {"Hf146": 2.01, "Hf115": 2.051}, "bond_angles_degrees": [108.6], "iao_charge": -0.8, "iao_charge_in_the_clean_stack": -0.81}], "distances_across_the_defect_angstrom": {"In68–In67": 3.04, "In52–In51": 3.15, "In68–In51": 3.75, "In68–In52": 3.81, "In52–In67": 3.95, "In67–In51": 4.02}, "new_bonds_angstrom": {"In51–In52": 3.15, "In67–In68": 3.04}, "broken_bonds_angstrom": {"In1–O193": 2.8}, "largest_move_of_a_host_atom_angstrom": {"within 5 Å": 0.6, "beyond": 0.31}, "hirshfeld_spins": {"In52": 0.15, "In51": 0.14, "In53": 0.05, "In54": 0.04}, "hyperfine_couplings_MHz": [{"atom": "In52", "isotope": "In-115", "isotropic": 2774.6, "principal_values": [2744.6, 2754.7, 2824.6]}, {"atom": "In51", "isotope": "In-115", "isotropic": 2538.8, "principal_values": [2506.2, 2522.3, 2588.0]}, {"atom": "In53", "isotope": "In-115", "isotropic": 738.9, "principal_values": [727.2, 729.4, 760.2]}, {"atom": "In54", "isotope": "In-115", "isotropic": 579.7, "principal_values": [568.7, 571.0, 599.3]}], "localised_orbitals": [{"eV": 0.28, "spin": "up", "filling": 1.0, "share_on_the_near_atoms": 0.66, "largest_shares": {"In51": 0.09, "In52": 0.08, "In67": 0.08, "In68": 0.07}}, {"eV": 0.35, "spin": "down", "filling": 1.0, "share_on_the_near_atoms": 0.67, "largest_shares": {"In51": 0.1, "In52": 0.09, "In67": 0.07, "In68": 0.07}}, {"eV": 0.99, "spin": "up", "filling": 1.0, "share_on_the_near_atoms": 0.54, "largest_shares": {"In52": 0.14, "In51": 0.14, "In53": 0.05, "As60": 0.04}}, {"eV": 1.37, "spin": "down", "filling": 0.0, "share_on_the_near_atoms": 0.44, "largest_shares": {"In52": 0.11, "In51": 0.1, "In53": 0.04, "In54": 0.03}}, {"eV": 1.75, "spin": "up", "filling": 0.0, "share_on_the_near_atoms": 0.59, "largest_shares": {"In68": 0.14, "In67": 0.13, "As75": 0.06, "As58": 0.05}}, {"eV": 1.79, "spin": "down", "filling": 0.0, "share_on_the_near_atoms": 0.62, "largest_shares": {"In68": 0.15, "In67": 0.14, "As75": 0.06, "As58": 0.06}}], "included_correction_for_periodic_images_eV": 0.15, "near_atoms_angstrom": {"In51": [-1.09, -1.17, -1.48], "In52": [1.14, 1.06, -1.53], "In68": [1.03, -1.09, 1.61], "In67": [-1.0, 1.17, 1.79], "As64": [-2.74, 2.71, 0.0], "As58": [2.79, -2.84, 0.03], "As60": [2.92, 2.79, -0.2], "As62": [-2.97, -2.88, -0.2], "As76": [2.95, 0.13, 3.12], "As48": [-2.99, -0.1, -3.12], "As43": [0.03, 2.93, -3.19], "As80": [-3.01, -0.19, 3.13], "As73": [-0.14, -3.2, 2.94], "As44": [3.02, -0.05, -3.14], "As41": [-0.05, -3.09, -3.11], "As75": [0.21, 3.22, 3.2], "In66": [1.5, 4.45, 1.27], "As9": [-0.04, -3.19, -9.26], "As14": [-3.12, -6.22, -9.22], "In1": [-1.25, -5.16, -10.65], "O103": [-0.31, 5.09, -11.0], "O193": [-3.06, -3.92, -12.39], "O105": [-0.56, -5.2, -12.68], "Hf146": [-1.47, -3.51, -13.55], "Hf115": [-4.76, -3.43, -13.42]}}, "change of HSE06's formation energy in a cell of twice the area, eV": 0.09}, {"charge": "−3", "formation_energy_eV": {"HSE06": 5.53, "HISS": 6.49, "r²SCAN": 4.79}, "in_HSE06": {"net_spin_moment_mu_B": 0, "atoms": [{"atom": "In68", "bonds_angstrom": {"In67": 2.809, "In52": 2.81, "In51": 2.824}, "bond_angles_degrees": [97.7, 105.1, 105.5], "iao_charge": -0.05, "iao_charge_in_the_clean_stack": 0.28}, {"atom": "In52", "bonds_angstrom": {"As60": 2.649, "As44": 2.657, "As43": 2.728, "In68": 2.81}, "bond_angles_degrees": [104.2, 104.7, 106.2, 111.1, 111.5, 119.0], "iao_charge": 0.11, "iao_charge_in_the_clean_stack": 0.26}, {"atom": "In67", "bonds_angstrom": {"As75": 2.735, "As80": 2.748, "In68": 2.809, "As64": 2.93}, "bond_angles_degrees": [99.9, 103.0, 103.4, 109.3, 116.2, 121.5], "iao_charge": 0.18, "iao_charge_in_the_clean_stack": 0.29}, {"atom": "In51", "bonds_angstrom": {"As62": 2.657, "As41": 2.687, "As48": 2.714, "In68": 2.824}, "bond_angles_degrees": [102.1, 102.5, 109.3, 110.6, 111.3, 120.4], "iao_charge": 0.11, "iao_charge_in_the_clean_stack": 0.26}, {"atom": "In1", "bonds_angstrom": {"O105": 2.139, "O103": 2.18, "As14": 2.587, "As9": 2.691}, "bond_angles_degrees": [73.1, 92.1, 110.3, 111.1, 124.1, 137.2], "iao_charge": 0.72, "iao_charge_in_the_clean_stack": 0.76}, {"atom": "O193", "bonds_angstrom": {"Hf146": 2.005, "Hf115": 2.044}, "bond_angles_degrees": [109.0], "iao_charge": -0.8, "iao_charge_in_the_clean_stack": -0.81}, {"atom": "As58", "bonds_angstrom": {"In55": 2.623, "In50": 2.634, "In69": 2.646}, "bond_angles_degrees": [96.5, 100.1, 105.0], "iao_charge": -0.3, "iao_charge_in_the_clean_stack": -0.26}, {"atom": "As73", "bonds_angstrom": {"In83": 2.598, "In82": 2.619, "In65": 2.62}, "bond_angles_degrees": [92.6, 103.9, 109.0], "iao_charge": -0.32, "iao_charge_in_the_clean_stack": -0.29}], "distances_across_the_defect_angstrom": {"In68–In67": 2.81, "In68–In52": 2.81, "In68–In51": 2.82, "In52–In51": 4.24, "In52–In67": 4.46, "In67–In51": 4.48}, "new_bonds_angstrom": {"In51–In68": 2.82, "In52–In68": 2.81, "In67–In68": 2.81}, "broken_bonds_angstrom": {"In1–O193": 2.89, "As58–In68": 3.43, "In68–As73": 3.57, "In68–As76": 3.48}, "largest_move_of_a_host_atom_angstrom": {"within 5 Å": 1.92, "beyond": 0.39}, "localised_orbitals": [{"eV": 0.5, "spin": "both", "filling": 1.0, "share_on_the_near_atoms": 0.69, "largest_shares": {"In68": 0.16, "In51": 0.16, "In52": 0.07, "As41": 0.05}}, {"eV": 0.6, "spin": "both", "filling": 1.0, "share_on_the_near_atoms": 0.7, "largest_shares": {"In68": 0.15, "In52": 0.12, "In67": 0.11, "As80": 0.06}}], "included_correction_for_periodic_images_eV": 0.39, "near_atoms_angstrom": {"In68": [0.43, -0.41, 0.37], "In51": [-1.39, -1.65, -1.4], "In52": [1.67, 1.29, -1.5], "In67": [-1.14, 1.29, 1.97], "As64": [-2.77, 2.74, 0.03], "As76": [2.7, 0.09, 2.95], "As58": [2.81, -2.85, -0.01], "As73": [-0.11, -2.97, 2.79], "As43": [0.11, 2.86, -3.09], "As48": [-2.95, -0.16, -3.05], "As60": [3.13, 2.99, -0.09], "As62": [-3.18, -3.1, -0.08], "As80": [-3.09, -0.19, 3.22], "As41": [-0.03, -3.19, -3.14], "As44": [3.16, -0.09, -3.21], "As75": [0.2, 3.29, 3.27], "In66": [1.49, 4.5, 1.32], "In65": [-1.61, -4.6, 1.39], "In55": [4.54, -1.65, -1.57], "In50": [1.58, -4.59, -1.56], "In83": [-2.06, -2.37, 4.4], "In82": [1.56, -4.56, 4.04], "In69": [4.54, -4.45, 1.19], "As9": [0.01, -3.21, -9.25], "As14": [-3.08, -6.25, -9.21], "In1": [-1.19, -5.2, -10.62], "O103": [-0.27, 5.08, -10.99], "O193": [-3.07, -3.91, -12.39], "O105": [-0.56, -5.21, -12.66], "Hf146": [-1.48, -3.51, -13.53], "Hf115": [-4.77, -3.43, -13.42]}}, "change of HSE06's formation energy in a cell of twice the area, eV": 0.2, "higher_forms_without_the_electronic_search": {"HSE06": [{"eV_higher": 0.13, "net_spin_moment_mu_B": 0, "new_bonds_angstrom": {"In51–In52": 3.23, "In51–In68": 3.19, "In67–In68": 3.04}, "broken_bonds_angstrom": {"In1–O193": 2.86}}], "r²SCAN": [{"eV_higher": 0.09, "net_spin_moment_mu_B": 0, "new_bonds_angstrom": {"In51–In52": 3.2, "In51–In68": 3.19, "In67–In68": 3.05}}]}}], "to_add_to_HSE06's_formation_energies_eV": {"with As from InAs that is in equilibrium with the element In": -0.72}, "HSE06's levels beyond that range, without the electronic search, eV": {"−3/−4": 1.83}, "agreement_of_the_functionals": {"formation_energies_of_one_sign": "7 of 7"}, "run_times": ["r²SCAN relaxation in our DFT code, 31 runs (226 to 227 atoms): 196 to 1,971 s each on 16 vCPUs (AMD EPYC, AMD EPYC 9755, Intel Xeon, Intel Xeon 6975P-C).", "search of the defect's forms with the learned potential PET-MAD, 2 runs (226 atoms): 261 to 298 s each on 16 vCPUs (AMD EPYC).", "r²SCAN single point with a search for lower states in our DFT code, 9 runs (226 to 227 atoms): 218 to 1,785 s each on 32 vCPUs (AMD EPYC, Intel Xeon).", "r²SCAN rough single points on the proposed forms in our DFT code, 4 runs (226 atoms): 282 to 324 s each on 16 vCPUs (AMD EPYC, AMD EPYC 9755).", "r²SCAN relaxation in our DFT code, 30 runs (226 atoms): 240 to 1,866 s each on 32 vCPUs (AMD EPYC, AMD EPYC 9755, Intel Xeon).", "relaxations with a learned potential, and not DFT, 16 runs (226 atoms): 4 to 13 s each on one shared H100.", "HSE06 relaxation in our DFT code (227 atoms): 31 s on one H200.", "HSE06 single point with a search for lower states in our DFT code (227 atoms): 84 s on one H200.", "HSE06 relaxation in our DFT code, 16 runs (226 atoms): 493 to 2,721 s each on 32 vCPUs (AMD EPYC, Intel Xeon).", "HSE06 single point with a search for lower states in our DFT code, 16 runs (226 atoms): 72 to 115 s each on one H100.", "HISS single point with a search for lower states in our DFT code, 7 runs (226 atoms): 93 to 122 s each on one H100.", "HISS single point with a search for lower states in our DFT code (227 atoms): 124 s on one H200.", "TASK single point with a search for lower states in our DFT code, 7 runs (226 atoms): 23 to 40 s each on one H100.", "TASK single point with a search for lower states in our DFT code (227 atoms): 225 s on 32 vCPUs (AMD EPYC).", "r²SCAN relaxation in our DFT code (227 atoms): 20 s on one H100.", "HSE06 relaxation in our DFT code (454 atoms): 1,822 s on 60 vCPUs (AMD EPYC).", "HSE06 relaxation in our DFT code, 7 runs (453 atoms): 78 to 201 s each on one H100."]}